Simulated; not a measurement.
{"step": "AlCl3* → AlCl2* + Cl*", "covered_by": "Cl*, 12 in the cell, or 8.6 a nm²", "face": "Al₃Ta(110)", "about": "Part of a network of reactions for the thermal atomic layer deposition of Al3Ta on itself. The slab was cut from the crystal at rev-vdW-DF2's lattice (a = 3.846, c = 8.550 Å), and is 8.1 Å thick, with its lowest 57% of atoms held and Al outermost. In rev-vdW-DF2 it had the lowest surface energy of 23 endings of 9 low-index faces that aren't polar, each in its smallest cell, at chemical potentials midway between those of the film's equilibria with its two neighbouring solids. In rev-vdW-DF2's tests of this slab with Cl, CO and an adatom, a finer k-mesh than the energies' moved an energy of adsorption by up to 0.01 eV (0.7%), a wider cell (where the site was the same) by 0.01 eV (0.6%), and more held layers by 0.04 eV (2.3%), where the percentages are of those energies' mean size.", "method": "Plane-wave PAW DFT in our DFT code. rev-vdW-DF2 made the structures and vibrations, from starts that learned potentials proposed, and r²SCAN+rVV10, optB88-vdW and RPBE are single points on those structures. optB88-vdW is close kin to rev-vdW-DF2, so their agreement shows little. RPBE has no dispersion, so it binds large fragments too weakly, to the slab and to each other. A star marks what is adsorbed. Energies are electronic, with no zero-point energy unless they say so. PET-MAD ran with D3 dispersion. The slab is Al66Ta18, with its lowest 48 atoms held, in a cell of 1.40 nm² by 25 Å, with a dipole correction. Its k-mesh is 2×2 shifted for structures and 3×3 for energies, which are extrapolated from a Gaussian smearing of 0.2 eV. Each energy had a search for lower electronic states. rev-vdW-DF2's also tested for a magnet, and the other methods have spin only where it found one. In a bond or a structure the slab's atoms are marked (s) and the layer's (l), and z is from the slab's highest atom under the layer alone. Atoms count as bonded within 1.22 times the sum of their covalent radii plus 0.1 Å, and hollows of different stacking aren't told apart. Wavenumbers are with the slab held still, so by the reduced mass the stretch of a bond to one of its atoms is too low, by up to about half where that atom is much the lighter. The layer is held still too, so the stretch of a heavy atom's bond to one of its light atoms can be several times too low. The layer's copies are spectators, and whatever the equation names is added to them. Every structure has that same count, which stay whole on the slab but are arranged anew, and its energy is taken against the layer alone, as its own search arranged it, which needn't be the lowest way. What is added can squeeze the spectators into the rest of a small cell, which can cost more than on a wide face at this coverage. Only a metal atom that is added, bare or in a complex, may bond to spectators, and not if one of its ligands is their like. Any other bond to one counts as another species, and so as another step. Whether such a layer would form, or last at a process's temperature, isn't tested here. Each reactant and product is at its lowest found, in a cell of its own with the whole layer. But AlCl3* was sought by landing the free molecule, so a lower form may lie behind a barrier. A path may pass through such a form, and the values still count from the given one.", "the_layer_alone_in_rev-vdW-DF2": {"copies_by_their_bonds": {"Cl to 2 Al": 7, "Cl to 2 Al and 1 Ta": 3, "Cl to 1 Al": 2}, "it_rebuilds_the_face": "It moves atoms of the slab by up to about 1.6 Å."}, "search": "The learned potential PET-MAD began 36 scans and 80 guesses with the bonds half made, tried tops in 128 further arrangements of the spectators, and refined the lowest. Another search began from a low pose of AlCl3* that DFT had relaxed, and DFT also tried pulling that apart. DFT tried only the lowest few paths, and a lower one may exist. Moves between sites, of the spectators too, are taken to be faster than the step.", "known_errors": ["Against 15 barriers of small molecules on Ru, Rh, Ir and NiAl, derived from measurements (three are those of functionals that match molecular beams, one of them RPBE), the mean absolute error was 0.41 eV (46% of the mean size) in rev-vdW-DF2, 0.50 (55%) in r²SCAN+rVV10, 0.35 (39%) in optB88-vdW and 0.16 (18%) in RPBE. On average rev-vdW-DF2 put the 7 from the gas 0.56 eV (77%) too low, the 5 splittings on the surface 0.29 eV (31%) too low and the 3 recombinations 0.28 eV (22%) too high. In rev-vdW-DF2, 29 differences between them of over 0.2 eV (0.87 on average) were 58% off, and 86% had the right sign. So rev-vdW-DF2 missed our pass mark (0.2 eV and 25%, with differences under 50% off and 85% right in sign). RPBE met it. Trends between faces are barely tested. No measured case had a halogen, a precursor or a large ligand, or was on Mo or a silicide.", "In all 26 whole reactions that were checked against tabulated enthalpies (of metal halides, carbonyls and RuO₄), all four methods put the way from the gaseous precursor to the film too far uphill, by a mean 1.6 to 1.9 eV a molecule (47% to 57% of the mean size). Their spread doesn't show this error, and how it's shared among the steps is unknown.", "That check is of clean faces. Among spectators only two values were checked, water's binding among O on Ru and CO's barrier to burning among O on Rh (with 0.44 of a layer, against the measured 0.5), and the mean absolute error was 0.18 eV (20% of the mean size) in rev-vdW-DF2, 0.33 (37%) in r²SCAN+rVV10, 0.18 (21%) in optB88-vdW and 0.27 (30%) in RPBE. These are too few for a pass.", "A lower arrangement may exist. A fragment that is no step's reactant has seldom had such a start.", "Of 161 random states and tops on covered faces, a search twice as long from another seed found one lower by over 0.1 eV for 29 (18%), by 1.12 eV at most, and only a higher one for 25. It found one for 1 of the 2 that had none.", "In 14 random cases with no spin in the narrower cells, VASP's r²SCAN+rVV10 gave the saddles' heights over their two ends within 0.008 eV of this program's on average (1.0% of their mean size), and 0.04 eV at worst."], "outcome": "On the lowest proposed path DFT found no saddle, and its products relaxed straight back to the reactants. The path may rise further, so the barrier is a lower bound for it. The top is no stationary point: DFT relaxed it with its reacting coordinates held where PET-MAD's path was highest, and with springs on any other bond within the adsorbate that was about to part.", "top_above_the_reactants_eV": {"clean": {"rev-vdW-DF2": 0.54, "r²SCAN+rVV10": 0.63, "optB88-vdW": 0.54, "RPBE": 0.44}}, "top_above_the_free_molecule_eV": {"covered": {"rev-vdW-DF2": 1.09, "r²SCAN+rVV10": 0.96, "optB88-vdW": 1.22, "RPBE": 3.08, "range": "2.12 eV, 134% of their mean size (0.26 eV without RPBE)", "signs": "agree"}, "clean": {"rev-vdW-DF2": -1.78, "r²SCAN+rVV10": -1.81, "optB88-vdW": -1.77, "RPBE": -1.01}}, "rates": {"about": "By transition-state theory, at kT/h over the highest in free energy of the top and the two sides, with no tunnelling, diffusion or count of equivalent paths. Where two fragments meet, a constant is per site, and is to be multiplied by both coverages. The adsorbate's atoms vibrate harmonically on a rigid slab, with imaginary modes and those under 50 cm⁻¹ raised to that, which understates the entropy of what is loosely bound. They leave out the layer's own vibrations and the entropy of its arrangements. The products apart have no energy here, so no rise to them is counted.", "°C": [200, 300, 400], "from_the_gas": {"about": "Of an ideal gas that is trapped at every collision, and then either leaves or takes this step, on 15 sites a nm². It assumes a free way to where the path begins, which may be a ready hole in the layer, so the real chance may be orders of magnitude lower.", "collisions_per_site_and_s_at_10_Pa": [7000.0, 6400.0, 5900.0], "log10_chance_per_collision_if_the_way_in_is_free": {"rev-vdW-DF2": [-17.8, -15.6, -14.0], "r²SCAN+rVV10": [-16.4, -14.5, -13.0], "optB88-vdW": [-19.2, -16.7, -15.0], "RPBE": [-39.0, -33.1, -28.9], "range": [22.6, 18.6, 15.9], "range_without_RPBE": [2.8, 2.2, 2.0]}}}, "in_rev-vdW-DF2": {"apart": {"AlCl3*": "Al to 1 Al; Cl to 1 Al", "Cl*": "Cl to 1 Al"}, "along_the_path": {"before": {"eV_against_the_top_on_the_structures_mesh": -0.21, "parting_Al1–Cl2_Å": 2.99, "bonded": "Al to 2 Al and 1 Ta; Cl to 2 Al (×2)"}, "top": {"eV_against_the_top_on_the_structures_mesh": 0.0, "parting_Al1–Cl2_Å": 3.14, "bonded": "Al to 3 Al and 1 Ta; Cl to 2 Al (×2)"}}, "at_the_top": {"bonds_to_the_slab_Å": {"Al1–Ta(s)": [2.64], "Al1–Al(s)": [2.82, 2.91, 3.11], "Cl2–Al(s)": [2.36, 2.39], "Cl3–Al(s)": [2.34, 2.65]}, "own_bonds_Å": {"Al1–Cl3": 2.3, "Al1–Cl4": 2.14}, "bader_charge_e": -1.32, "bader_charges_e": {"Al1": 1.17, "Cl2": -0.83, "Cl3": -0.89, "Cl4": -0.77}, "work_function_eV": {"the_layer_alone": 5.16, "with_it": 5.22}, "wavenumbers_cm-1": "105 106 122 132 153 185 195 213 230 273 333 490", "to_the_nearest_spectators_Å": ["Cl3–Cl(l) 3.02", "Cl3–Cl(l) 3.04", "Cl2–Cl(l) 3.12"], "structure_Å": "Al1 0.00 0.00 0.33; Cl2 -2.42 -1.87 1.03; Cl3 -1.91 1.14 0.92; Cl4 0.57 -0.14 2.39; Ta(s) 0.39 -0.25 -2.27; Al(s) 1.75 -2.29 -0.85; Al(s) -1.04 -2.45 -0.84; Al(s) 1.54 2.01 -0.91; Al(s) -3.76 -2.38 -0.85; Al(s) -1.39 3.28 0.13; Al(s) -3.53 1.84 -1.06; Cl(l) -4.89 1.55 0.74; Cl(l) -2.48 3.89 2.09; Cl(l) -5.14 -3.38 0.83"}}, "notes": ["In r²SCAN+rVV10, RPBE the reactant lies above the free molecule at this structure, so barriers and rates from that state mean little there."], "doubts": ["Some of these results are doubtful; see the notes after them."], "notes_on_the_results": {"doubts": ["AlCl3*, with the layer, moves an atom of the slab by about 1.74 Å, so it doesn't simply lie on the face as that was cut.", "In rev-vdW-DF2 3 of 5 starts of AlCl3* didn't stay as they were. The lowest of those bonded to a spectator, or changed or pushed off one, 0.73 eV below the given state, which may be short-lived.", "Cl*, with the layer, moves an atom of the slab by about 1.52 Å, so it doesn't simply lie on the face as that was cut.", "In rev-vdW-DF2 1 of 5 starts of Cl* didn't stay as they were. The lowest of those moved an atom of the surface by 2.5 Å, 0.03 eV below the given state, which may be short-lived.", "The top, with the layer, moves an atom of the slab by about 1.93 Å, so it doesn't simply lie on the face as that was cut."]}, "run_times": ["a search for a fragment's layers with the learned potential PET-MAD (108 atoms): 2,797 s on 16 vCPUs (AMD EPYC).", "anneals by molecular dynamics, and relaxations with a learned potential, and not DFT (96 atoms): 98 s on one shared H100.", "relaxations with a learned potential, and not DFT (96 atoms): 2 s on one shared H100.", "rev-vdW-DF2 relaxation of a slab in our DFT code, 5 runs (96 atoms): 122 to 276 s each on 16 vCPUs (AMD EPYC).", "rev-vdW-DF2 single point on a slab in our DFT code, with a search for lower electronic states, 3 runs (96 to 100 atoms): 73 to 329 s each on 16 vCPUs (AMD EPYC, Intel Xeon).", "a search for a fragment's poses with the learned potential PET-MAD (88 atoms): 585 s on 16 vCPUs (Intel Xeon).", "a search for a step's saddles with the learned potential PET-MAD, 3 runs (88 to 100 atoms): 531 to 3,105 s each on 16 vCPUs (AMD EPYC).", "a search for a fragment's poses among spectators with the learned potential PET-MAD (100 atoms): 822 s on 16 vCPUs (AMD EPYC).", "rev-vdW-DF2 search for a saddle and its ends in our DFT code, with the learned potential PET-MAD choosing the steps, 3 runs (100 atoms): 771 to 2,092 s each on 16 vCPUs (Intel Xeon).", "r²SCAN+rVV10 single point on a slab in our DFT code, with a search for lower electronic states, 2 runs (96 to 100 atoms): 138 to 197 s each on 16 vCPUs (AMD EPYC).", "optB88-vdW single point on a slab in our DFT code, with a search for lower electronic states, 2 runs (96 to 100 atoms): 90 to 97 s each on 16 vCPUs (AMD EPYC, Intel Xeon).", "RPBE single point on a slab in our DFT code, with a search for lower electronic states, 2 runs (96 to 100 atoms): 45 to 50 s each on 16 vCPUs (AMD EPYC, Intel Xeon).", "rev-vdW-DF2 force constants of an adsorbate by finite differences in our DFT code (100 atoms): 527 s on 16 vCPUs (AMD EPYC)."]}